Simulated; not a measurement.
{"material": "Hf0.5Zr0.5O2 with Ho on 6.25% of the cation sites and compensating vacancies on 1.56% of the O sites, stress-free", "series": ["Hf0.5Zr0.5O2 with 2 X on cation sites and 1 anion vacancy, in a cell of 32 formula units, stress-free: the element X changes", "Fluorite oxides with 2 Ho on cation sites and 1 anion vacancy, in a cell of 32 formula units, stress-free: the host changes", "Hf0.5Zr0.5O2 with 2n Ho on cation sites and n anion vacancies, in a cell of 32 formula units, stress-free: the number n changes"], "method": "Plane-wave PAW DFT in our DFT code, with static nuclei, in a neutral periodic cell of 32 formula units, Hf15Zr15Ho2O63. Structures were searched with the learned potential PET-MAD, which also proposed the steps, and relaxed on r²SCAN+rVV10's forces at the k-point (¼, ¼, ¼). Values in r²SCAN, PBEsol and LDA are each relaxed again in that functional, on its own lattice, and HSE06's are single points on the r²SCAN+rVV10 structures. Energies, gaps and charges are taken on four k-points that include Γ, after a search for lower electronic states, which also tries spin in the main method, and in the others if the gap is narrow. A gap is between the last filled and the first empty level there, a defect's included. The smooth cutoff is centred at 570 eV, or 510 eV in HSE06. The cell's edges are free and its angles held, but for the monoclinic phase's own. The polar phase's long axis is a, its polar and spacer layers alternate along b, and its polar axis is c. Space groups are those of the pure oxides. Each phase was tested for a plateau by relaxing its atoms further, towards 0.001 eV/Å, and then its cell if they moved, and any fall of over 0.5 meV per formula unit was kept. The cations are in one fixed quasi-random arrangement. The 4f shell of Ho is held in the core. Coordinations are Hoppe's effective ones, with their weighted bond lengths. PET-MAD tried each compensating vacancy or guest anion on each site in turn, separately in each stress-free phase. The search for the tetragonal phase leans against forms in which Hf and Zr lose their eighth bond, and of two searches for a sevenfold phase, one that keeps it whole is preferred to one that half collapses. Two cells' levels are lined up by the mean electrostatic potential at their O atoms. There is no vibrational, surface or interface energy.", "known_errors": ["The checks against measurements give mean differences, for r²SCAN+rVV10 unless another method is named. Our marks were set beforehand. A value's is in brackets, and changes between compositions or stresses have to be within 50% of their size, with 80% going the right way.", "The polar phase's lattice constants, against measured ones of HfO2 with Ce, Y or Zr and of ZrO2: 0.6% off on 16 values (mark 1%). This met our marks.", "The HSE06 gap, against a film of Hf0.5Zr0.5O2: 6% too high on 1 value (mark 10%). This met our marks.", "The tetragonal phase's energy over the monoclinic's at 0 K, against the heats of that change in hot HfO2 and ZrO2: 28% too high on 2 values (mark 30%); the change is 98% off. This missed our marks.", "Whether the dopants with which one lab found a high remanent polarisation (Y, La, Sr, Ba, Nd, Sm and Er) favour polar over monoclinic HfO2, at 6.25%, more than those with a low one (Al, Ga, In, Mg, Co and Ni): 42 of 42 pairs go the right way. This met our marks. The order within either group wasn't tested.", "Which way HfO2's phases move with more Y, Sr, Ba, Mg or Ce, against experiment: 5 of 6 go the right way. This met our marks. The wrong one is Mg's.", "Other dopants weren't checked, nor the effects of vacancies or strain.", "VASP's r²SCAN+rVV10 differs by 6% on 23 energies (of 36 meV per formula unit on average).", "In undoped crystals, on 33 energies (of 47 meV per formula unit on average), the differences from the RPA are 6% for r²SCAN+rVV10, 33% for r²SCAN, 13% for PBEsol, 35% for LDA and 50% for HSE06.", "A doped cell's stress-free phases are searched twice, the second time harder. So a lower form may remain.", "Another quasi-random arrangement of the dopants changed 84 energies between phases by 24% on average, and 28 meV per formula unit at most."], "energy_over_the_polar_phase_meV_per_formula_unit": {"monoclinic (P2₁/c)": {"r²SCAN+rVV10": -28.7, "r²SCAN": -46.5, "PBEsol": -46.5, "LDA": -33.0, "HSE06": -58.6, "methods_agree_on_the_sign": "yes"}, "antipolar orthorhombic (Pbca)": {"r²SCAN+rVV10": -12.9, "r²SCAN": -9.4, "PBEsol": -10.2, "LDA": -12.1, "HSE06": -6.6, "methods_agree_on_the_sign": "yes"}, "tetragonal (P4₂/nmc)": {"r²SCAN+rVV10": 19.3, "r²SCAN": 24.9, "PBEsol": 18.3, "LDA": 2.0, "HSE06": 22.7, "methods_agree_on_the_sign": "too close to tell"}}, "lowest_of_these": {"r²SCAN+rVV10": "monoclinic", "r²SCAN": "monoclinic", "PBEsol": "monoclinic", "LDA": "monoclinic", "HSE06": "monoclinic"}, "r²SCAN+rVV10_over_the_polar_phase_in_two_other_quasi_random_arrangements_searched_once_meV_per_formula_unit": [{"monoclinic": -33.4, "antipolar": -17.0, "tetragonal": 16.9}, {"monoclinic": -30.9, "antipolar": -13.3, "tetragonal": 15.8}], "changes": {"from": "Hf0.5Zr0.5O2, stress-free", "the monoclinic (P2₁/c) phase's energy over the polar phase's, in meV per formula unit": {"r²SCAN+rVV10": 10.2, "r²SCAN": 9.2, "PBEsol": 9.9, "LDA": 11.2, "HSE06": 7.0, "methods_agree_on_the_sign": "yes"}, "the antipolar orthorhombic (Pbca) phase's energy over the polar phase's, in meV per formula unit": {"r²SCAN+rVV10": 3.9, "r²SCAN": 3.6, "PBEsol": 3.8, "LDA": 3.8, "HSE06": 3.9, "methods_agree_on_the_sign": "yes"}, "the tetragonal (P4₂/nmc) phase's energy over the polar phase's, in meV per formula unit": {"r²SCAN+rVV10": -34.6, "r²SCAN": -31.5, "PBEsol": -32.2, "LDA": -37.2, "HSE06": -31.5, "methods_agree_on_the_sign": "yes"}, "the polar phase's gap, in eV": {"r²SCAN+rVV10": -0.81, "r²SCAN": -0.73, "PBEsol": -0.65, "LDA": -0.71, "HSE06": -0.84, "methods_agree_on_the_sign": "yes"}, "the polar phase's last filled and first empty levels, in eV": {"HSE06": [0.0, -0.83]}}, "phases": {"polar orthorhombic (Pca2₁)": {"search": "PET-MAD relaxed 91 starts, of which 91 kept this phase, and r²SCAN+rVV10 refined 18.", "r²SCAN+rVV10": {"a_b_c_A": [5.263, 5.055, 5.091], "volume_per_cation_site_A3": 33.85, "by_element": {"Ho": {"coordination": 6.4, "bond_A": 2.258, "bader_charge_e": 2.2}, "Hf": {"coordination": 6.7, "bond_A": 2.131, "bader_charge_e": 2.73}, "Zr": {"coordination": 6.6, "bond_A": 2.142, "bader_charge_e": 2.69}, "O": {"coordination": 3.4, "bond_A": 2.14, "bader_charge_e": -1.36}}, "mean_anion_shifts_from_fluorite_A": {"tetragonal_along_a": 0.345, "polar_along_c": 0.273, "antipolar_along_c": 0.269}, "rms_shift_from_the_pure_phase_A": 0.09}, "r²SCAN": {"a_b_c_A": [5.279, 5.066, 5.106]}, "PBEsol": {"a_b_c_A": [5.254, 5.05, 5.084]}, "LDA": {"a_b_c_A": [5.208, 5.012, 5.041]}, "gap_eV": {"r²SCAN+rVV10": 3.77, "r²SCAN": 3.85, "PBEsol": 3.38, "LDA": 3.34, "HSE06": 4.88}, "lowest_sites_found": [{"what": "anion vacancy", "bonded_sites": ["Hf", "Ho", "Zr"], "nearest_dopant_A": 2.0}]}, "monoclinic (P2₁/c)": {"search": "PET-MAD relaxed 91 starts, of which 91 kept this phase, and r²SCAN+rVV10 refined 17.", "r²SCAN+rVV10": {"a_b_c_A": [5.309, 5.147, 5.209], "angles_deg": [90.0, 90.0, 99.2], "volume_per_cation_site_A3": 35.12, "by_element": {"Ho": {"coordination": 6.8, "bond_A": 2.268, "bader_charge_e": 2.2}, "Hf": {"coordination": 6.6, "bond_A": 2.123, "bader_charge_e": 2.72}, "Zr": {"coordination": 6.6, "bond_A": 2.138, "bader_charge_e": 2.68}, "O": {"coordination": 3.4, "bond_A": 2.137, "bader_charge_e": -1.35}}}, "r²SCAN": {"a_b_c_A": [5.336, 5.167, 5.209], "angles_deg": [90.0, 90.0, 99.4]}, "PBEsol": {"a_b_c_A": [5.308, 5.146, 5.199], "angles_deg": [90.0, 90.0, 99.6]}, "LDA": {"a_b_c_A": [5.255, 5.101, 5.165], "angles_deg": [90.0, 90.0, 99.5]}, "gap_eV": {"r²SCAN+rVV10": 4.13, "r²SCAN": 4.18, "PBEsol": 3.68, "LDA": 3.63, "HSE06": 5.24}, "last_filled_and_first_empty_levels'_shifts_from_the_polar_phase_eV": {"HSE06": [0.04, 0.4]}, "lowest_sites_found": [{"what": "anion vacancy", "bonded_sites": ["Hf", "Hf", "Zr"], "nearest_dopant_A": 3.6}]}, "antipolar orthorhombic (Pbca)": {"search": "PET-MAD relaxed 91 starts, of which 91 kept this phase, and r²SCAN+rVV10 refined 18.", "r²SCAN+rVV10": {"a_b_c_A": [5.253, 5.028, 5.093], "volume_per_cation_site_A3": 33.63, "by_element": {"Ho": {"coordination": 6.4, "bond_A": 2.257, "bader_charge_e": 2.19}, "Hf": {"coordination": 6.8, "bond_A": 2.133, "bader_charge_e": 2.73}, "Zr": {"coordination": 6.7, "bond_A": 2.146, "bader_charge_e": 2.69}, "O": {"coordination": 3.4, "bond_A": 2.142, "bader_charge_e": -1.36}}}, "r²SCAN": {"a_b_c_A": [5.263, 5.043, 5.108]}, "PBEsol": {"a_b_c_A": [5.245, 5.023, 5.086]}, "LDA": {"a_b_c_A": [5.205, 4.984, 5.043]}, "gap_eV": {"r²SCAN+rVV10": 3.91, "r²SCAN": 4.0, "PBEsol": 3.51, "LDA": 3.47, "HSE06": 5.02}, "last_filled_and_first_empty_levels'_shifts_from_the_polar_phase_eV": {"HSE06": [-0.09, 0.04]}, "lowest_sites_found": [{"what": "anion vacancy", "bonded_sites": ["Hf", "Ho", "Zr"], "nearest_dopant_A": 2.0}]}, "tetragonal (P4₂/nmc)": {"search": "PET-MAD relaxed 91 starts, of which 91 kept this phase, and r²SCAN+rVV10 refined 18.", "r²SCAN+rVV10": {"a_b_c_A": [5.166, 5.08, 5.089], "volume_per_cation_site_A3": 33.39, "by_element": {"Ho": {"coordination": 7.7, "bond_A": 2.315, "bader_charge_e": 2.22}, "Hf": {"coordination": 6.6, "bond_A": 2.138, "bader_charge_e": 2.73}, "Zr": {"coordination": 6.9, "bond_A": 2.162, "bader_charge_e": 2.7}, "O": {"coordination": 3.4, "bond_A": 2.159, "bader_charge_e": -1.36}}, "rms_shift_from_the_pure_phase_A": 0.13, "share_of_Hf_and_Zr_with_eight_bonds_of_those_that_vacancies_allow": 0.99}, "r²SCAN": {"a_b_c_A": [5.193, 5.092, 5.1]}, "PBEsol": {"a_b_c_A": [5.153, 5.072, 5.081]}, "LDA": {"a_b_c_A": [5.088, 5.032, 5.043]}, "gap_eV": {"r²SCAN+rVV10": 4.65, "r²SCAN": 4.68, "PBEsol": 4.1, "LDA": 4.04, "HSE06": 5.8}, "last_filled_and_first_empty_levels'_shifts_from_the_polar_phase_eV": {"HSE06": [-0.1, 0.81]}, "lowest_sites_found": [{"what": "anion vacancy", "bonded_sites": ["Hf", "Hf", "Zr", "Zr"], "nearest_dopant_A": 4.0}]}, "non-polar orthorhombic (Pbcn)": {"search": "PET-MAD relaxed 91 starts, of which 87 kept this phase, and r²SCAN+rVV10 refined 18.", "not_found": "In r²SCAN+rVV10 it relaxed to a structure nearer to the polar phase. It ended 0.09 Å rms from the pure polar phase, with 0 atoms over 0.7 Å from its sites, and 6% of the way to another variant of it. That end lies at +0.0 meV per formula unit from the polar phase."}}, "r²SCAN+rVV10_structure_of_the_polar_phase": {"cell_A": [[10.526, 0.0, 0.0], [0.0, 10.109, 0.0], [0.0, 0.0, 10.181]], "fractional_positions": {"Ho": "0.0120 0.0052 0.0023; 0.2345 0.5139 0.2575", "Hf": "0.0156 0.0098 0.4986; 0.9810 0.2412 0.7499; 0.0154 0.5094 0.5033; 0.9845 0.7416 0.2501; 0.2645 0.2410 0.5022; 0.2660 0.7442 0.5020; 0.5017 0.2368 0.2594; 0.4855 0.2415 0.7514; 0.5141 0.5098 0.9967; 0.5134 0.5119 0.4964; 0.4841 0.7434 0.2486; 0.7336 0.0091 0.7518; 0.7652 0.2428 0.0001; 0.7674 0.2418 0.5023; 0.7667 0.7385 0.9967", "Zr": "0.9831 0.2443 0.2508; 0.0147 0.5090 0.9999; 0.9827 0.7407 0.7499; 0.2347 0.0117 0.2535; 0.2322 0.0058 0.7446; 0.2595 0.2327 0.9822; 0.2342 0.5082 0.7489; 0.2649 0.7416 0.9982; 0.5160 0.0080 0.0029; 0.5163 0.0063 0.5026; 0.4851 0.7410 0.7499; 0.7403 0.0070 0.2498; 0.7326 0.5114 0.2494; 0.7322 0.5074 0.7479; 0.7663 0.7430 0.5001", "O": "0.1426 0.1520 0.1278; 0.1169 0.1483 0.3763; 0.1308 0.1454 0.6222; 0.1200 0.1490 0.8665; 0.0680 0.4055 0.1764; 0.1761 0.4075 0.4446; 0.0624 0.4119 0.6865; 0.1876 0.4122 0.9383; 0.1268 0.6555 0.1232; 0.1148 0.6488 0.3793; 0.1348 0.6442 0.6247; 0.1159 0.6401 0.8732; 0.0697 0.9131 0.1991; 0.1874 0.9164 0.4382; 0.0642 0.9099 0.6775; 0.1887 0.9055 0.9208; 0.3857 0.1409 0.1266; 0.3713 0.1112 0.3754; 0.3850 0.1093 0.6244; 0.3679 0.1003 0.8725; 0.4165 0.3546 0.4054; 0.3154 0.3371 0.6806; 0.4284 0.3426 0.9274; 0.3866 0.6094 0.1229; 0.3720 0.6189 0.3803; 0.3827 0.6043 0.6251; 0.3669 0.6062 0.8740; 0.3224 0.8503 0.1740; 0.4329 0.8460 0.4267; 0.3191 0.8399 0.6770; 0.4376 0.8396 0.9301; 0.6380 0.1444 0.1286; 0.6214 0.1434 0.3809; 0.6354 0.1455 0.6292; 0.6132 0.1445 0.8787; 0.5514 0.4085 0.1745; 0.6731 0.4038 0.4243; 0.5629 0.4070 0.6727; 0.6786 0.4077 0.9274; 0.6325 0.6446 0.1245; 0.6154 0.6453 0.3742; 0.6313 0.6423 0.6227; 0.6171 0.6441 0.8743; 0.5669 0.9143 0.1837; 0.6844 0.9097 0.4302; 0.5665 0.9105 0.6812; 0.6834 0.9112 0.9320; 0.8798 0.1150 0.1308; 0.8673 0.1067 0.3790; 0.8835 0.1051 0.6251; 0.8592 0.1122 0.8716; 0.8119 0.3460 0.1777; 0.9275 0.3445 0.4303; 0.8155 0.3405 0.6778; 0.9334 0.3384 0.9305; 0.8815 0.6068 0.1245; 0.8657 0.6060 0.3741; 0.8822 0.6057 0.6245; 0.8634 0.5985 0.8740; 0.8203 0.8423 0.1738; 0.9330 0.8414 0.4300; 0.8138 0.8408 0.6801; 0.9285 0.8276 0.9245"}}, "run_times": ["one phase's search with PET-MAD, and its r²SCAN+rVV10 relaxations in our DFT code, 20 runs (95 atoms): 519 to 3,987 s each on 8 vCPUs (AMD EPYC, AMD EPYC 9755, Intel Xeon).", "tighter r²SCAN+rVV10 relaxations of the phases in our DFT code, 12 runs (95 atoms): 67 to 302 s each on 8 vCPUs (AMD EPYC 9755).", "r²SCAN+rVV10 single points in our DFT code, with a search for lower electronic states and Bader charges (95 atoms): 2,201 s on 8 vCPUs (AMD EPYC 9755).", "the phases, bands and saddle relaxed again in r²SCAN, in our DFT code, with steps from PET-MAD (95 atoms): 2,435 s on 8 vCPUs (AMD EPYC 9755).", "tighter r²SCAN relaxations of the phases in our DFT code (95 atoms): 255 s on 8 vCPUs (AMD EPYC 9755).", "r²SCAN single points in our DFT code, with a search for lower electronic states (95 atoms): 1,127 s on 8 vCPUs (AMD EPYC 9755).", "the phases, bands and saddle relaxed again in PBEsol, in our DFT code, with steps from PET-MAD (95 atoms): 1,227 s on 8 vCPUs (AMD EPYC 9755).", "tighter PBEsol relaxations of the phases in our DFT code (95 atoms): 209 s on 8 vCPUs (AMD EPYC 9755).", "PBEsol single points in our DFT code, with a search for lower electronic states (95 atoms): 659 s on 8 vCPUs (AMD EPYC 9755).", "the phases, bands and saddle relaxed again in LDA, in our DFT code, with steps from PET-MAD (95 atoms): 2,105 s on 8 vCPUs (AMD EPYC 9755).", "tighter LDA relaxations of the phases in our DFT code (95 atoms): 223 s on 8 vCPUs (AMD EPYC 9755).", "LDA single points in our DFT code, with a search for lower electronic states (95 atoms): 445 s on 8 vCPUs (AMD EPYC 9755).", "HSE06 single points in our DFT code, with a search for lower electronic states (95 atoms): 69 s on one H100.", "r²SCAN+rVV10 single points in our DFT code, with a search for lower electronic states, 2 runs (95 atoms): 237 to 502 s each on 8 vCPUs (AMD EPYC 9755)."]}